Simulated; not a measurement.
{"formula": "Hf6PtBi", "space_group": "Pm-3", "property": "optical response and colour of a metal", "method": {"name": "r²SCAN", "program": "dft", "known_error": "In our tests on 21 metals, its reflectance near 633 nm missed the measured one by 4 percentage points in the median, but by 19 to 28 in copper, TiN and AuAl₂, and in an earlier test by 38 in VN."}, "notes": ["The spectrum is that of independent particles, without local fields or spin–orbit coupling. The free electrons' damping isn't calculated, but taken as 0.1 eV. The transitions between bands are smeared by 0.1 eV, and their lifetimes, which would smooth peaks and dips, are left out.", "A reflectance is a flat surface's at normal incidence, and the colour is that of its mirror reflection in daylight. They and ε are means over polarisations. The film is free-standing and has that mean ε, and the sunlight is AM1.5G. The sphere is far smaller than the wavelength, and a value for a range is a mean over photon energy.", "The lowest plasmon is taken as the first energy at which ε₁ rises through zero with an ε₂ under 2, or under 5 if that zero is sharp. The strongest peak of energy loss can lie far higher. Over 8 eV ε₁ often grazes zero, so the plasmon can be many eV wide, and another zero could have counted. Its energy hasn't been tested against measurement."], "structure": {"cell": {"a": 5.502}, "sites": [["Hf", "6f", 0.2419, 0, 0.5], ["Pt", "1a", 0, 0, 0], ["Bi", "1b", 0.5, 0.5, 0.5]], "relaxed_in": "r²SCAN", "starting_structure": "a calculated one from the Alexandria database"}, "values": {"unscreened_plasma_energy_of_free_electrons_eV": 2.44, "lowest_plasmon_eV": 15.9, "interband_onset_eV": null, "reflectance_percent": {"450 nm": 49, "550 nm": 62, "633 nm": 68, "650 nm": 68}, "permittivity_at_633_nm": {"ε1": -13, "ε2": 30}, "interband_ε2": {"0.5 eV": 98, "0.75 eV": 51, "1 eV": 51, "1.25 eV": 34, "1.5 eV": 37, "2 eV": 28, "3 eV": 12, "5 eV": 8.8}, "plasmonic_quality_−ε1/ε2_at_633_nm": 0.42, "colour_CIELAB": {"L*": 83, "a*": 2, "b*": 11, "C*": 12}, "sunlight_absorbed_by_an_opaque_piece_percent": 38, "daylight_through_a_10_nm_film_percent": 22, "absorption_of_a_small_sphere_in_water_um2_per_um3": {"400 to 700 nm": 16, "700 to 1350 nm": 3.5}, "mean_interband_ε2_from_800_to_2500_nm": 49}, "ground_state": {"method": "r²SCAN", "program": "dft", "energy_above_hull_meV_per_atom": 91, "magnetic_order": "none"}, "notes_on_the_results": {"notes": ["The mean ε₁ first rises through zero at 0.16 eV, but with an ε₂ of 210 that is too damped to count as a plasmon. The lowest zero that is sharp, or has little loss, is the plasmon at 15.90 eV.", "The mean ε₂ of the transitions between bands is already over 1 at 0.3 eV, the lowest energy that is looked at, so no onset is given. A clear window, in which it stays under 1 just above the plasmon, is looked for only where the plasmon lies under 5 eV.", "The absorption of a small sphere of it in water has no strong, clear peak between 0.5 and 5 eV, but rises to 58 μm² per μm³ by 5 eV. The sphere's plasmon needs ε₁ near −3.5 and a small ε₂."]}, "run_times": {"this_property": ["r²SCAN single point with independent-particle optics (8 atoms, 432 k-points, 178 bands, k·p interpolation between the k-points): 51 s on 4 vCPUs (AMD EPYC)."]}}